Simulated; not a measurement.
{"formula": "Hf3TiBi4", "space_group": "Pmmn", "property": "electric field gradients and quadrupole couplings", "method": {"name": "r²SCAN+rVV10", "program": "dft", "known_error": "In our tests on 74 crystals, 83 quadrupole couplings of various elements lay typically 10% from the measured ones, and within 25% four times in five, though small ones can be far off."}, "notes": ["The gradients are for atoms at rest. Vzz is the tensor's principal value of largest size. A coupling is the size of eQVzz/h, for the isotope's tabulated quadrupole moment Q (Stone, IAEA, INDC(NDS)-0833, 2021, and for Bi arXiv:2503.19488). A site's number counts its element's sites in the structure's order. The gradients are calculated with harder PAW data than usual, which can change the gradients at elements other than Bi by about a tenth.", "Spin–orbit coupling is left out, which can move the gradients at and beside Hf and Bi. In our tests it moved some heavy elements' by next to nothing, and Bi's in Bi₂Se₃ by over half."], "caution": "Some of these results are doubtful; see the notes after them.", "values": {"sites": {"Hf1": {"Vzz_1e21_V_per_m2": 16.1, "asymmetry": 0.16, "isotope": "177Hf", "quadrupole_coupling_size_MHz": 1315, "highest_NQR_line_MHz": 281}, "Hf2": {"Vzz_1e21_V_per_m2": 14.4, "asymmetry": 0.03, "isotope": "177Hf", "quadrupole_coupling_size_MHz": 1177, "highest_NQR_line_MHz": 252}, "Ti": {"Vzz_1e21_V_per_m2": 2.88, "asymmetry": 0.38, "isotope": "49Ti", "quadrupole_coupling_size_MHz": 17.2, "highest_NQR_line_MHz": 3.63}, "Bi1": {"Vzz_1e21_V_per_m2": 25.6, "asymmetry": 0.48, "Vzz_axis": "along a", "isotope": "209Bi", "quadrupole_coupling_size_MHz": 261, "highest_NQR_line_MHz": 42.8}, "Bi2": {"Vzz_1e21_V_per_m2": 9.97, "asymmetry": 0.14, "Vzz_axis": "along c (towards a neighbouring Ti)", "isotope": "209Bi", "quadrupole_coupling_size_MHz": 102, "highest_NQR_line_MHz": 16.9}, "Bi3": {"Vzz_1e21_V_per_m2": -7.56, "asymmetry": 0.68, "Vzz_axis": "along a", "isotope": "209Bi", "quadrupole_coupling_size_MHz": 77.1, "highest_NQR_line_MHz": 12.4}}}, "structure": {"origin_choice": 2, "cell": {"a": 5.267, "b": 10.488, "c": 7.526}, "sites": [["Hf", "2a", 0.25, 0.25, 0.1142], ["Hf", "4e", 0.25, 0.5019, 0.8885], ["Ti", "2b", 0.25, 0.75, 0.0996], ["Bi", "2a", 0.25, 0.25, 0.7062], ["Bi", "2b", 0.25, 0.75, 0.6959], ["Bi", "4e", 0.25, 0.5088, 0.2993]], "relaxed_in": "r²SCAN+rVV10", "starting_structure": "a calculated one from the Alexandria database"}, "ground_state": {"method": "r²SCAN+rVV10", "program": "dft", "energy_above_hull_meV_per_atom": 48, "magnetic_order": "none"}, "notes_on_the_results": {"notes": ["At Bi2, a coarser mesh of k-points changes the gradient by 7%.", "At Bi3, a coarser mesh of k-points changes the gradient by 10%.", "By Löwdin's projections, Bi1's p orbital along the axis of Vzz holds 1.09 electrons, and the two across it 1.17 each on average; Bi2's p orbital along the axis of Vzz holds 1.16 electrons, and the two across it 1.17 each on average; Bi3's p orbital along the axis of Vzz holds 1.15 electrons, and the two across it 1.15 each on average. These counts move charge from anions to cations, so they compare only between sites with like neighbours, and to about 0.03 electron. In our tests an imbalance of under 0.2 electron followed the gradient poorly.", "At Hf1, Hf2 and Ti, a coarser mesh of k-points may change the gradient by up to a quarter, or by 0.04 × 10²¹ V/m² where it is small."]}, "run_times": {"this_property": ["r²SCAN+rVV10 single point with electric field gradients, 2 runs (16 atoms, 800 eV cutoff): 2.2 min (490 k-points) and 2.4 min (210 k-points) on 16 vCPUs (Intel Xeon).", "r²SCAN+rVV10 single point (16 atoms, 210 k-points): 52 s on 16 vCPUs (Intel Xeon).", "Together these used 87 vCPU-minutes."]}}